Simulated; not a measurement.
{"material": "PdCu on β-Ga₂O₃(010)", "family": "contacts to zinc oxide and gallium oxide", "design": {"semiconductor": "beta-Ga2O3", "face": "(010)", "contact": "PdCu"}, "name": "PdCu on β-Ga₂O₃(010)", "semiconductor": "beta-Ga2O3", "semiconductor_face": "(010)", "contact": "PdCu", "contact_structure": "relaxed from COD 9008813", "contact_space_group": "Pm-3m", "spin": "none, so any magnetic order is left out", "terminating_element": null, "segregated_element": null, "method": "Periodic cells of alternating semiconductor and contact, each with two interfaces and its own orientation of the contact, which takes the strain. The learned potential PET-MAD chose each cell's endings and arrangement. The DFT code then relaxed all but the semiconductor's middle in r²SCAN (PAW, 480 eV). A barrier joins r²SCAN's Fermi level to the bulk's HSE06 band edges through the electrostatic potential in that middle. It and the interface energy are means of the cell's two interfaces. The interface energy is against the bulk semiconductor and the strained contact, whose strain energy is the learned potential's, at the chemical potentials given, and against the pure element for any added atoms. A relaxation has settled once its forces are under 0.12 eV/Å and the next step promises under 0.03 eV, or once they are under 0.35 eV/Å and two steps have gained under 0.03 eV.", "check_against_measurements": {"summary": "This method failed its comparison with measurements on such contacts. Against published electron barriers of 28 contacts on ZnO and β-Ga₂O₃, it was 0.57 eV off (root mean square), and 0.28 eV too low on average. The difference between two contacts was 0.75 eV off, which is worse than the 0.25 eV of predicting none, as it makes barriers vary with the metal far more than measured ones do. Compounds and interface energies are unchecked. That comparison came before the search was made to favour stoichiometric faces, and a rerun of most of its cases was still worse than predicting none. The calculated gaps of ZnO and β-Ga₂O₃ are only 2.50 and 4.19 eV, against a measured 3.35 (as quoted in Allen's thesis, University of Canterbury, 2008) and 4.88 (as quoted by Mock et al., Physical Review B 96, 245205, 2017), so hole barriers are probably too low. So these values are this method's, and aren't known to be a real contact's.", "properties": {}}, "notes": ["with one cell, the barrier is that of the arrangement found, and another search could give a different one", "every interface is clean and at 0 K; the search lets the outer 3 to 4 Å of each crystal mix, which for a reactive metal can take up most or all of the contact, as that may be only 11 Å thick", "the search is short and can miss the lowest arrangement, and the barriers have no image lowering or band bending", "the k-mesh is shifted to leave out the zone's centre, so states at a band's very edge aren't sampled; a negative barrier means that the Fermi level lies in the band, and its size is rough"], "caution": "Some of these results are doubtful; see the notes after them.", "electron_barrier_eV": 1.55, "hole_barrier_eV": 2.63, "hse06_band_gap_eV": 4.19, "interface_energy_J_per_m2": 2.11, "values_are": "means over the cells", "cells_without_a_result": 0, "barrier_standard_error_eV": 0.27, "barrier_standard_error_is": "from the 0.27 eV by which such a contact's cells usually scatter", "chemical_potentials_against_the_elements_eV": {"Ga": -2.61, "O": -1.74, "Pd": -0.13, "Cu": -0.13}, "cells": [{"contact_face": "(100)", "contact_strains_percent": [-0.1, -2.5], "area_angstrom2": 69.1, "formula": "Cu32Ga68O102Pd40", "electron_barrier_eV": 1.55, "hole_barrier_eV": 2.63, "interface_energy_J_per_m2": 2.11, "k_mesh": [6, 2, 1], "largest_force_eV_per_angstrom": 0.085, "relaxation_settled": true, "thickest_mixed_layer_angstrom": 0.0, "contact_atoms": 72, "contact_atoms_over_3.6_angstrom_from_the_semiconductors": 52, "structure_from_the_learned_potential": {"lattice_angstrom": [[5.808, 0.0, 0.0], [2.884, 11.902, 0.0], [2.906, 2.956, 40.544]], "species": ["Pd", "Pd", "Pd", "Pd", "Pd", "Pd", "Pd", "Pd", "Cu", "Cu", "Cu", "Cu", "Cu", "Cu", "Cu", "Cu", "Pd", "Pd", "Pd", "Pd", "Pd", "Pd", "Pd", "Pd", "Ga", "Ga", "O", "O", "O", "O", "O", "O", "Ga", "Ga", "O", "O", "Ga", "Ga", "Ga", "Ga", "O", "O", "O", "O", "Ga", "Ga", "O", "O", "O", "O", "O", "O", "Ga", "Ga", "O", "O", "Ga", "Ga", "Ga", "Ga", "O", "O", "O", "O", "Ga", "Ga", "Ga", "Ga", "O", "O", "O", "O", "O", "O", "Ga", "Ga", "Ga", "Ga", "O", "O", "O", "O", "O", "O", "Ga", "Ga", "Ga", "Ga", "O", "O", "O", "O", "O", "O", "Ga", "Ga", "Ga", "Ga", "O", "O", "O", "O", "O", "O", "Ga", "Ga", "Ga", "Ga", "O", "O", "O", "O", "O", "O", "Ga", "Ga", "Ga", "Ga", "O", "O", "O", "O", "O", "O", "Ga", "Ga", "Ga", "Ga", "O", "O", "O", "O", "O", "O", "Ga", "Ga", "Ga", "Ga", "O", "O", "O", "O", "O", "O", "Ga", "Ga", "Ga", "Ga", "O", "O", "O", "O", "O", "O", "O", "O", "O", "O", "Ga", "Ga", "Ga", "Ga", "O", "O", "Ga", "Ga", "O", "O", "O", "O", "O", "O", "Ga", "Ga", "O", "O", "O", "O", "Ga", "Ga", "Ga", "Ga", "O", "O", "Ga", "Ga", "O", "O", "O", "O", "O", "O", "Ga", "Ga", "Pd", "Pd", "Pd", "Pd", "Pd", "Pd", "Pd", "Pd", "Cu", "Cu", "Cu", "Cu", "Cu", "Cu", "Cu", "Cu", "Pd", "Pd", "Pd", "Pd", "Pd", "Pd", "Pd", "Pd", "Cu", "Cu", "Cu", "Cu", "Cu", "Cu", "Cu", "Cu", "Pd", "Pd", "Pd", "Pd", "Pd", "Pd", "Pd", "Pd", "Cu", "Cu", "Cu", "Cu", "Cu", "Cu", "Cu", "Cu"], "cartesian_positions_angstrom": [[5.802, 0.008, -17.272], [2.882, 8.952, -17.332], [5.801, 2.974, -17.258], [5.786, 8.968, -17.269], [2.896, 2.959, -17.193], [2.901, 0.009, -17.18], [5.785, 5.959, -17.074], [2.899, 5.947, -17.08], [7.301, 10.401, -15.722], [1.38, 1.482, -15.695], [4.266, 10.384, -15.716], [7.267, 7.58, -15.702], [1.42, 4.37, -15.652], [4.417, 1.505, -15.685], [4.312, 7.594, -15.681], [4.365, 4.352, -15.628], [2.885, 6.003, -14.29], [5.796, 5.972, -14.292], [2.9, -0.017, -14.223], [5.8, 8.989, -14.178], [2.878, 2.91, -14.168], [-0.006, -0.018, -14.141], [5.836, 2.931, -14.066], [2.849, 8.975, -14.07], [4.271, 0.985, -12.296], [4.416, 10.908, -12.292], [2.882, 5.898, -12.191], [5.822, 6.01, -12.189], [5.773, 2.054, -12.125], [2.915, 9.836, -12.121], [5.894, 9.74, -12.058], [2.798, 2.159, -12.056], [2.96, 4.077, -11.899], [5.725, 7.828, -11.894], [4.304, 0.012, -10.714], [4.385, 11.886, -10.714], [1.273, 1.895, -10.701], [7.415, 10.004, -10.697], [2.891, 6.956, -10.687], [5.797, 4.945, -10.691], [1.523, 3.901, -10.629], [7.164, 7.999, -10.622], [4.223, 4.032, -10.537], [4.462, 7.873, -10.532], [4.328, 1.067, -9.178], [4.361, 10.833, -9.178], [2.757, 2.075, -9.139], [5.932, 9.825, -9.138], [5.947, 1.935, -9.144], [2.742, 9.966, -9.14], [2.832, 5.974, -9.117], [5.859, 5.924, -9.119], [2.991, 4.047, -9.018], [5.7, 7.852, -9.017], [4.303, 0.06, -7.63], [4.39, 11.842, -7.631], [2.878, 7.025, -7.602], [5.812, 4.874, -7.603], [7.337, 10.039, -7.613], [1.351, 1.863, -7.614], [7.114, 8.025, -7.594], [1.577, 3.874, -7.596], [4.212, 3.982, -7.556], [4.478, 7.918, -7.556], [4.342, 10.828, -6.088], [4.348, 1.075, -6.088], [2.982, 4.058, -6.05], [5.709, 7.843, -6.051], [2.727, 9.954, -6.089], [5.963, 1.949, -6.089], [5.926, 9.841, -6.084], [2.764, 2.06, -6.084], [2.84, 5.994, -6.081], [5.855, 5.907, -6.082], [5.802, 4.873, -4.557], [2.89, 7.029, -4.557], [7.328, 10.013, -4.557], [1.364, 1.888, -4.557], [4.192, 3.996, -4.557], [4.5, 7.906, -4.557], [1.58, 3.888, -4.557], [7.111, 8.013, -4.557], [4.309, 0.045, -4.557], [4.382, 11.857, -4.557], [4.339, 10.824, -3.038], [4.352, 1.078, -3.038], [2.982, 4.062, -3.038], [5.709, 7.839, -3.038], [2.729, 9.947, -3.038], [5.962, 1.955, -3.038], [5.926, 9.839, -3.038], [2.766, 2.062, -3.038], [2.847, 5.996, -3.038], [5.844, 5.906, -3.038], [5.802, 4.873, -1.519], [2.89, 7.029, -1.519], [7.328, 10.013, -1.519], [1.364, 1.888, -1.519], [4.192, 3.996, -1.519], [4.5, 7.906, -1.519], [1.58, 3.888, -1.519], [7.111, 8.013, -1.519], [4.309, 0.045, -1.519], [4.382, 11.857, -1.519], [4.339, 10.824, 0.0], [4.352, 1.078, 0.0], [2.982, 4.062, 0.0], [5.709, 7.839, 0.0], [2.729, 9.947, 0.0], [5.962, 1.955, 0.0], [5.926, 9.839, 0.0], [2.766, 2.062, 0.0], [2.847, 5.996, 0.0], [5.844, 5.906, 0.0], [5.802, 4.873, 1.519], [2.89, 7.029, 1.519], [7.328, 10.013, 1.519], [1.364, 1.888, 1.519], [4.192, 3.996, 1.519], [4.5, 7.906, 1.519], [1.58, 3.888, 1.519], [7.111, 8.013, 1.519], [4.309, 0.045, 1.519], [4.382, 11.857, 1.519], [4.339, 10.824, 3.038], [4.352, 1.078, 3.038], [2.982, 4.062, 3.038], [5.709, 7.839, 3.038], [2.729, 9.947, 3.038], [5.962, 1.955, 3.038], [5.926, 9.839, 3.038], [2.766, 2.062, 3.038], [2.847, 5.996, 3.038], [5.844, 5.906, 3.038], [5.802, 4.873, 4.557], [2.89, 7.029, 4.557], [7.328, 10.013, 4.557], [1.364, 1.888, 4.557], [4.192, 3.996, 4.557], [4.5, 7.906, 4.557], [1.58, 3.888, 4.557], [7.111, 8.013, 4.557], [4.309, 0.045, 4.557], [4.382, 11.857, 4.557], [4.343, 10.827, 6.088], [4.349, 1.074, 6.088], [2.982, 4.059, 6.051], [5.709, 7.844, 6.051], [2.728, 9.954, 6.089], [5.963, 1.949, 6.088], [5.926, 9.841, 6.085], [2.766, 2.06, 6.085], [2.841, 5.995, 6.082], [5.856, 5.908, 6.081], [4.479, 7.919, 7.556], [4.213, 3.985, 7.556], [1.578, 3.876, 7.596], [7.115, 8.027, 7.597], [1.353, 1.863, 7.612], [7.34, 10.039, 7.614], [5.814, 4.877, 7.602], [2.879, 7.026, 7.603], [4.392, 11.842, 7.63], [4.304, 0.06, 7.632], [5.7, 7.854, 9.018], [2.992, 4.049, 9.018], [5.863, 5.927, 9.118], [2.834, 5.977, 9.12], [5.948, 1.938, 9.14], [2.744, 9.968, 9.143], [5.934, 9.826, 9.139], [2.759, 2.077, 9.138], [4.363, 10.834, 9.177], [4.331, 1.07, 9.178], [4.467, 7.869, 10.536], [4.228, 4.031, 10.532], [7.168, 8.002, 10.63], [1.527, 3.902, 10.624], [5.8, 4.947, 10.688], [2.893, 6.957, 10.692], [1.276, 1.898, 10.697], [7.418, 10.007, 10.701], [4.388, 11.89, 10.712], [4.309, 0.016, 10.714], [5.728, 7.828, 11.899], [2.965, 4.073, 11.895], [2.801, 2.16, 12.054], [5.893, 9.747, 12.058], [5.777, 2.064, 12.122], [2.92, 9.846, 12.124], [5.827, 6.008, 12.189], [2.886, 5.892, 12.191], [4.42, 10.919, 12.294], [4.277, 0.994, 12.292], [5.841, 2.925, 14.069], [2.857, 8.975, 14.062], [5.811, 0.016, 14.141], [5.811, 8.994, 14.165], [2.889, 2.914, 14.173], [2.905, 0.012, 14.222], [5.804, 5.9, 14.286], [2.893, 5.938, 14.288], [4.375, 4.314, 15.674], [4.327, 7.557, 15.627], [4.421, 1.518, 15.714], [4.274, 10.4, 15.689], [7.268, 7.542, 15.649], [1.426, 4.328, 15.695], [1.392, 1.5, 15.723], [7.31, 10.42, 15.697], [2.906, 5.949, 17.07], [5.792, 5.959, 17.076], [2.907, -0.008, 17.185], [2.904, 2.939, 17.265], [5.795, 8.946, 17.198], [2.89, 8.93, 17.259], [5.808, 2.955, 17.325], [5.811, -0.005, 17.274], [4.354, 7.37, 18.688], [7.242, 7.363, 18.684], [7.216, 10.422, 18.767], [4.324, 1.411, 18.813], [4.335, 4.579, 18.711], [4.369, 10.42, 18.766], [1.486, 1.41, 18.812], [1.464, 4.585, 18.706], [5.797, 8.871, 20.236], [2.89, 8.87, 20.22], [5.813, -0.068, 20.332], [5.808, 3.024, 20.172], [5.8, 5.988, 20.309], [2.906, -0.061, 20.37], [2.901, 3.032, 20.213], [2.899, 5.988, 20.327], [4.355, 7.496, 21.861], [7.242, 7.488, 21.857], [7.262, 10.285, 21.829], [4.389, 1.555, 21.73], [4.383, 4.439, 21.782], [4.324, 10.278, 21.834], [1.419, 1.554, 21.731], [1.417, 4.442, 21.782]]}, "structure_relaxed_in_r2scan": {"lattice_angstrom": [[5.808, 0.0, 0.0], [2.884, 11.902, 0.0], [2.911, 2.935, 40.401]], "species": ["Pd", "Pd", "Pd", "Pd", "Pd", "Pd", "Pd", "Pd", "Cu", "Cu", "Cu", "Cu", "Cu", "Cu", "Cu", "Cu", "Pd", "Pd", "Pd", "Pd", "Pd", "Pd", "Pd", "Pd", "Ga", "Ga", "O", "O", "O", "O", "O", "O", "Ga", "Ga", "O", "O", "Ga", "Ga", "Ga", "Ga", "O", "O", "O", "O", "Ga", "Ga", "O", "O", "O", "O", "O", "O", "Ga", "Ga", "O", "O", "Ga", "Ga", "Ga", "Ga", "O", "O", "O", "O", "Ga", "Ga", "Ga", "Ga", "O", "O", "O", "O", "O", "O", "Ga", "Ga", "Ga", "Ga", "O", "O", "O", "O", "O", "O", "Ga", "Ga", "Ga", "Ga", "O", "O", "O", "O", "O", "O", "Ga", "Ga", "Ga", "Ga", "O", "O", "O", "O", "O", "O", "Ga", "Ga", "Ga", "Ga", "O", "O", "O", "O", "O", "O", "Ga", "Ga", "Ga", "Ga", "O", "O", "O", "O", "O", "O", "Ga", "Ga", "Ga", "Ga", "O", "O", "O", "O", "O", "O", "Ga", "Ga", "Ga", "Ga", "O", "O", "O", "O", "O", "O", "Ga", "Ga", "Ga", "Ga", "O", "O", "O", "O", "O", "O", "O", "O", "O", "O", "Ga", "Ga", "Ga", "Ga", "O", "O", "Ga", "Ga", "O", "O", "O", "O", "O", "O", "Ga", "Ga", "O", "O", "O", "O", "Ga", "Ga", "Ga", "Ga", "O", "O", "Ga", "Ga", "O", "O", "O", "O", "O", "O", "Ga", "Ga", "Pd", "Pd", "Pd", "Pd", "Pd", "Pd", "Pd", "Pd", "Cu", "Cu", "Cu", "Cu", "Cu", "Cu", "Cu", "Cu", "Pd", "Pd", "Pd", "Pd", "Pd", "Pd", "Pd", "Pd", "Cu", "Cu", "Cu", "Cu", "Cu", "Cu", "Cu", "Cu", "Pd", "Pd", "Pd", "Pd", "Pd", "Pd", "Pd", "Pd", "Cu", "Cu", "Cu", "Cu", "Cu", "Cu", "Cu", "Cu"], "cartesian_positions_angstrom": [[5.8, 0.027, -17.235], [2.878, 8.973, -17.24], [5.8, 2.985, -17.167], [5.787, 8.982, -17.203], [2.892, 2.975, -17.132], [2.898, 0.027, -17.176], [5.778, 5.964, -17.043], [2.901, 5.953, -17.043], [7.275, 10.443, -15.687], [1.403, 1.475, -15.661], [4.285, 10.423, -15.686], [7.258, 7.56, -15.678], [1.423, 4.416, -15.62], [4.395, 1.498, -15.655], [4.314, 7.586, -15.656], [4.362, 4.389, -15.596], [2.887, 6.034, -14.239], [5.791, 5.992, -14.248], [2.898, -0.001, -14.183], [5.795, 8.968, -14.15], [2.878, 2.964, -14.14], [-0.003, -0.0, -14.11], [5.837, 2.94, -14.046], [2.84, 8.996, -14.061], [4.294, 1.004, -12.291], [4.392, 10.886, -12.291], [2.879, 5.896, -12.162], [5.822, 6.001, -12.16], [5.784, 2.084, -12.097], [2.909, 9.799, -12.088], [5.886, 9.755, -12.028], [2.805, 2.14, -12.033], [2.977, 4.073, -11.902], [5.716, 7.827, -11.903], [4.312, 0.012, -10.714], [4.378, 11.882, -10.716], [1.295, 1.892, -10.703], [7.396, 10.002, -10.699], [2.887, 6.966, -10.676], [5.806, 4.932, -10.676], [1.542, 3.899, -10.606], [7.149, 7.995, -10.603], [4.231, 4.021, -10.525], [4.463, 7.874, -10.524], [4.338, 1.063, -9.181], [4.354, 10.834, -9.18], [2.762, 2.064, -9.124], [5.93, 9.834, -9.121], [5.958, 1.924, -9.143], [2.734, 9.974, -9.14], [2.836, 5.976, -9.11], [5.857, 5.922, -9.109], [2.988, 4.045, -9.025], [5.705, 7.852, -9.024], [4.304, 0.057, -7.631], [4.388, 11.843, -7.631], [2.883, 7.02, -7.597], [5.81, 4.879, -7.597], [7.333, 10.036, -7.614], [1.359, 1.864, -7.616], [7.115, 8.022, -7.587], [1.577, 3.876, -7.588], [4.207, 3.99, -7.553], [4.485, 7.909, -7.553], [4.34, 10.832, -6.091], [4.351, 1.068, -6.092], [2.979, 4.053, -6.054], [5.713, 7.847, -6.054], [2.724, 9.963, -6.087], [5.968, 1.937, -6.088], [5.927, 9.846, -6.078], [2.764, 2.054, -6.078], [2.841, 5.99, -6.075], [5.851, 5.91, -6.075], [5.802, 4.873, -4.557], [2.89, 7.029, -4.557], [7.328, 10.013, -4.557], [1.364, 1.888, -4.557], [4.192, 3.996, -4.557], [4.5, 7.906, -4.557], [1.58, 3.888, -4.557], [7.111, 8.013, -4.557], [4.309, 0.045, -4.557], [4.382, 11.857, -4.557], [4.339, 10.824, -3.038], [4.352, 1.078, -3.038], [2.982, 4.062, -3.038], [5.709, 7.839, -3.038], [2.729, 9.947, -3.038], [5.962, 1.955, -3.038], [5.926, 9.839, -3.038], [2.766, 2.062, -3.038], [2.847, 5.996, -3.038], [5.844, 5.906, -3.038], [5.802, 4.873, -1.519], [2.89, 7.029, -1.519], [7.328, 10.013, -1.519], [1.364, 1.888, -1.519], [4.192, 3.996, -1.519], [4.5, 7.906, -1.519], [1.58, 3.888, -1.519], [7.111, 8.013, -1.519], [4.309, 0.045, -1.519], [4.382, 11.857, -1.519], [4.339, 10.824, 0.0], [4.352, 1.078, 0.0], [2.982, 4.062, 0.0], [5.709, 7.839, 0.0], [2.729, 9.947, 0.0], [5.962, 1.955, 0.0], [5.926, 9.839, 0.0], [2.766, 2.062, 0.0], [2.847, 5.996, 0.0], [5.844, 5.906, 0.0], [5.802, 4.873, 1.519], [2.89, 7.029, 1.519], [7.328, 10.013, 1.519], [1.364, 1.888, 1.519], [4.192, 3.996, 1.519], [4.5, 7.906, 1.519], [1.58, 3.888, 1.519], [7.111, 8.013, 1.519], [4.309, 0.045, 1.519], [4.382, 11.857, 1.519], [4.339, 10.824, 3.038], [4.352, 1.078, 3.038], [2.982, 4.062, 3.038], [5.709, 7.839, 3.038], [2.729, 9.947, 3.038], [5.962, 1.955, 3.038], [5.926, 9.839, 3.038], [2.766, 2.062, 3.038], [2.847, 5.996, 3.038], [5.844, 5.906, 3.038], [5.802, 4.873, 4.557], [2.89, 7.029, 4.557], [7.328, 10.013, 4.557], [1.364, 1.888, 4.557], [4.192, 3.996, 4.557], [4.5, 7.906, 4.557], [1.58, 3.888, 4.557], [7.111, 8.013, 4.557], [4.309, 0.045, 4.557], [4.382, 11.857, 4.557], [4.34, 10.834, 6.093], [4.352, 1.069, 6.092], [2.979, 4.055, 6.055], [5.712, 7.849, 6.054], [2.723, 9.965, 6.089], [5.968, 1.939, 6.088], [5.926, 9.848, 6.078], [2.765, 2.056, 6.078], [2.84, 5.992, 6.076], [5.851, 5.912, 6.075], [4.484, 7.913, 7.555], [4.207, 3.994, 7.555], [1.576, 3.88, 7.589], [7.115, 8.027, 7.589], [1.359, 1.868, 7.616], [7.333, 10.04, 7.617], [5.809, 4.884, 7.599], [2.882, 7.024, 7.598], [4.388, 11.846, 7.633], [4.304, 0.06, 7.634], [5.704, 7.858, 9.027], [2.987, 4.051, 9.027], [5.856, 5.927, 9.112], [2.835, 5.982, 9.112], [5.958, 1.929, 9.143], [2.733, 9.98, 9.145], [5.928, 9.839, 9.126], [2.762, 2.07, 9.125], [4.354, 10.841, 9.184], [4.338, 1.069, 9.183], [4.461, 7.882, 10.527], [4.229, 4.03, 10.528], [7.15, 8.004, 10.609], [1.542, 3.908, 10.607], [5.804, 4.938, 10.68], [2.886, 6.971, 10.679], [1.294, 1.901, 10.704], [7.397, 10.012, 10.706], [4.378, 11.892, 10.719], [4.313, 0.022, 10.72], [5.715, 7.832, 11.905], [2.975, 4.077, 11.906], [2.805, 2.15, 12.034], [5.886, 9.764, 12.036], [5.782, 2.104, 12.094], [2.908, 9.82, 12.1], [5.814, 6.009, 12.166], [2.87, 5.903, 12.165], [4.397, 10.901, 12.297], [4.299, 1.018, 12.296], [5.849, 2.912, 14.067], [2.853, 8.972, 14.053], [5.81, 0.007, 14.117], [5.811, 8.946, 14.145], [2.895, 2.941, 14.156], [2.908, 0.008, 14.19], [5.802, 5.878, 14.245], [2.899, 5.92, 14.253], [4.376, 4.325, 15.662], [4.327, 7.523, 15.604], [4.405, 1.487, 15.694], [4.296, 10.412, 15.665], [7.267, 7.496, 15.628], [1.431, 4.351, 15.684], [1.415, 1.467, 15.696], [7.286, 10.434, 15.67], [2.911, 5.947, 17.05], [5.789, 5.959, 17.05], [2.908, -0.018, 17.186], [2.903, 2.93, 17.211], [5.798, 8.935, 17.143], [2.89, 8.926, 17.178], [5.812, 2.939, 17.248], [5.814, -0.019, 17.245], [4.351, 7.4, 18.644], [7.247, 7.392, 18.64], [7.23, 10.38, 18.711], [4.34, 1.438, 18.751], [4.345, 4.527, 18.654], [4.36, 10.378, 18.707], [1.472, 1.436, 18.754], [1.458, 4.535, 18.649], [5.799, 8.872, 20.198], [2.894, 8.871, 20.191], [5.814, -0.071, 20.238], [5.809, 3.014, 20.154], [5.801, 5.973, 20.215], [2.908, -0.068, 20.257], [2.902, 3.017, 20.173], [2.898, 5.974, 20.222], [4.353, 7.452, 21.773], [7.249, 7.445, 21.768], [7.255, 10.321, 21.756], [4.376, 1.508, 21.66], [4.37, 4.466, 21.702], [4.334, 10.312, 21.761], [1.437, 1.51, 21.657], [1.433, 4.468, 21.706]]}}], "notes_on_the_results": {"known_limit": "This design's search didn't favour stoichiometric faces.", "notes": ["the chemical potentials given are in the middle of the range that the two crystals allow; the search could add or remove atoms at those, as if from a reservoir, and the interface energy includes what that gained; had the two crystals been their only source, with pure elements left over, the same cells would give about 2.2 J/m², or less if those elements reacted in turn", "the valence edge is the highest level on the k-mesh, without spin–orbit coupling, so the gap and the hole barrier may be a little over this method's converged values"]}, "run_times": ["structure search with the learned potential PET-MAD, 2 runs (234 to 242 atoms): 1,071 to 1,103 s each on 16 vCPUs (AMD EPYC).", "r²SCAN relaxation (242 atoms): 841 s on 16 vCPUs (AMD EPYC).", "r²SCAN single point (242 atoms): 1,269 s on 60 vCPUs (AMD EPYC)."]}